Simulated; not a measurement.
{"formula": "Ba10Sn5Te14S6", "space_group": "Pm", "property": "relaxed structure and formation energy", "method": {"name": "r²SCAN+rVV10", "program": "dft"}, "notes": ["A learned potential took the relaxation's first steps, and DFT finished it. No distortion of lower symmetry was looked for, except any that an order of spins or orbitals brings, so the crystal may be unstable against one.", "The values with spin–orbit coupling rest on a further run, with no atom moved. All the others leave it out.", "The hull is built from a list of measured and predicted phases of these elements, in the same method. Most of those were relaxed by a learned potential and then loosely by DFT, which in a few left the potential's cell as it was.", "A label such as Ba1 counts that element's sites, in the structure's order.", "The formation energy is relative to bcc Ba, grey Sn, trigonal Te and orthorhombic S₈.", "The gap in r²SCAN+rVV10 is typically 20 to 30% too narrow, by our tests.", "With spin–orbit coupling a gap in r²SCAN+rVV10 is usually too narrow, so it needn't be nearer the real one than the gap without."], "caution": "Some of these results are doubtful; see the notes after them.", "values": {"formation_energy_eV_per_atom": -1.445, "energy_above_hull_meV_per_atom": 2, "cohesive_energy_eV_per_atom": 4.1, "band_gap_eV": 1.78, "gap_is_direct": true, "least_direct_gap_eV": 1.78, "density_g_per_cm3": 5.04, "volume_Å3_per_atom": 37.16, "magnetic_order": "none", "formation_energy_with_spin_orbit_eV_per_atom": -1.441, "band_gap_with_spin_orbit_eV": 1.61, "least_direct_gap_with_spin_orbit_eV": 1.72, "dimensions_of_bonding": 3, "is_polar": true, "nearest_neighbours_Å": {"Sn–S": 2.42, "Sn–Te": 2.73, "Ba–S": 3.05}, "neighbours": {"Ba1": "3 S (1 at 3.05, 1 at 3.26 and 1 at 3.80 Å) and 4 Te (2 at 3.57 and 2 at 3.77 Å)", "Ba2, Ba3, Ba4, Ba5, Ba7, Ba8 and Ba10": "1 S at 3.06 to 3.09 Å and 6 Te at 3.46 to 3.71 Å", "Ba6": "2 S at 3.10 and 3.31 Å (108° apart) and 5 Te (2 at 3.64, 1 at 3.67 and 2 at 3.76 Å)", "Ba9": "2 S at 3.05 and 3.44 Å and 5 Te (1 at 3.49, 2 at 3.58 and 2 at 3.67 Å)", "Ba11 and Ba13": "3 S at 3.12 to 3.39 Å and 5 Te at 3.52 to 3.68 Å", "Ba12, Ba14 and Ba15": "2 S at 3.16 to 3.18 Å (138 to 139° apart) and 6 Te at 3.50 to 3.70 Å [BaS₂Te₆ triangular dodecahedron]", "Sn1, Sn2, Sn4, Sn5, Sn6, Sn7, Sn9 and Sn10": "1 S at 2.42 to 2.43 Å and 3 Te at 2.73 to 2.75 Å [SnSTe₃ tetrahedron, angles 106 to 115°]", "Sn3 and Sn8": "2 S at 2.42 to 2.45 Å (108 to 109° apart) and 2 Te at 2.74 to 2.75 Å [SnS₂Te₂ tetrahedron, angles 105 to 116°]", "Te1, Te2, Te3, Te4, Te5, Te6, Te7, Te8, Te9, Te10, Te11, Te12, Te13, Te14, Te15, Te16, Te17 and Te18": "1 Sn at 2.73 to 2.75 Å and 4 Ba at 3.46 to 3.77 Å", "S1, S2, S4, S5, S6, S7, S8, S9, S10 and S12": "1 Sn at 2.42 to 2.43 Å and 3 Ba at 3.05 to 3.26 Å", "S3": "1 Sn at 2.42 Å and 4 Ba (1 at 3.26, 2 at 3.36 and 1 at 3.80 Å)", "S11": "1 Sn at 2.45 Å and 4 Ba (1 at 3.31, 2 at 3.39 and 1 at 3.44 Å)"}, "lowest_mixture_of_other_formulas": [{"formula": "Ba2SnTe2S2", "space_group": "P2_1/m", "share_of_atoms": 0.6, "formation_energy_eV_per_atom": -1.533, "structure_is_by_analogy": true}, {"formula": "Ba2SnTe5", "space_group": "Pnma", "share_of_atoms": 0.229, "formation_energy_eV_per_atom": -1.176, "structure_is_from": "the Materials Project"}, {"formula": "BaTe", "space_group": "Fm-3m", "share_of_atoms": 0.114, "formation_energy_eV_per_atom": -2.114, "structure_is_from": "the Materials Project"}, {"formula": "SnTe", "space_group": "Fm-3m", "share_of_atoms": 0.057, "formation_energy_eV_per_atom": -0.283, "structure_is_from": "the Materials Project"}], "energy_above_that_mixture_meV_per_atom": 2}, "structure": {"cell": {"a": 7.059, "b": 11.123, "c": 33.194, "beta": 93.69}, "sites": [["Ba", "1a", 0, 0, 0], ["Ba", "1a", 0.1697, 0, 0.603], ["Ba", "1a", 0.3491, 0, 0.195], ["Ba", "1a", 0.5535, 0, 0.7988], ["Ba", "1a", 0.7605, 0, 0.3992], ["Ba", "1b", 0.0373, 0.5, 0.8645], ["Ba", "1b", 0.2544, 0.5, 0.4703], ["Ba", "1b", 0.4471, 0.5, 0.0666], ["Ba", "1b", 0.661, 0.5, 0.6724], ["Ba", "1b", 0.8505, 0.5, 0.2683], ["Ba", "2c", 0.0941, 0.2603, 0.7372], ["Ba", "2c", 0.31, 0.2489, 0.3322], ["Ba", "2c", 0.5109, 0.2403, 0.9367], ["Ba", "2c", 0.7147, 0.2499, 0.5342], ["Ba", "2c", 0.9006, 0.2497, 0.1313], ["Sn", "1a", 0.1278, 0, 0.8779], ["Sn", "1a", 0.3305, 0, 0.4783], ["Sn", "1a", 0.5215, 0, 0.0692], ["Sn", "1a", 0.7291, 0, 0.6791], ["Sn", "1a", 0.925, 0, 0.2761], ["Sn", "1b", 0.1027, 0.5, 0.5895], ["Sn", "1b", 0.2901, 0.5, 0.185], ["Sn", "1b", 0.5193, 0.5, 0.7874], ["Sn", "1b", 0.6975, 0.5, 0.387], ["Sn", "1b", 0.8986, 0.5, 0.9853], ["Te", "1a", 0.0468, 0, 0.7961], ["Te", "1a", 0.25, 0, 0.396], ["Te", "1a", 0.6586, 0, 0.5967], ["Te", "1a", 0.8389, 0, 0.194], ["Te", "1b", 0.0727, 0.5, 0.3698], ["Te", "1b", 0.2715, 0.5, 0.9664], ["Te", "1b", 0.4773, 0.5, 0.5722], ["Te", "1b", 0.6651, 0.5, 0.1682], ["Te", "2c", 0.0049, 0.2008, 0.916], ["Te", "2c", 0.1848, 0.2994, 0.2257], ["Te", "2c", 0.2065, 0.1993, 0.5171], ["Te", "2c", 0.4024, 0.3031, 0.8289], ["Te", "2c", 0.3869, 0.197, 0.1083], ["Te", "2c", 0.5887, 0.3003, 0.4278], ["Te", "2c", 0.5906, 0.2002, 0.7155], ["Te", "2c", 0.7944, 0.3001, 0.027], ["Te", "2c", 0.8021, 0.1998, 0.3148], ["Te", "2c", 0.9922, 0.3, 0.63], ["S", "1a", 0.0704, 0, 0.6923], ["S", "1a", 0.2693, 0, 0.2856], ["S", "1a", 0.4612, 0, 0.9966], ["S", "1a", 0.472, 0, 0.8882], ["S", "1a", 0.6745, 0, 0.4887], ["S", "1a", 0.8609, 0, 0.0852], ["S", "1b", 0.1076, 0.5, 0.1206], ["S", "1b", 0.321, 0.5, 0.7247], ["S", "1b", 0.5136, 0.5, 0.3224], ["S", "1b", 0.7079, 0.5, 0.9221], ["S", "1b", 0.8516, 0.5, 0.7705], ["S", "1b", 0.9193, 0.5, 0.5249]], "relaxed_in": "r²SCAN+rVV10", "before_relaxation": {"source": "a calculated one from the Open Quantum Materials Database", "space_group": "Pm", "cell": {"a": 7.176, "b": 11.292, "c": 33.508, "beta": 92.7}, "sites": [["Ba", "1a", 0, 0, 0], ["Ba", "1a", 0.1686, 0, 0.6018], ["Ba", "1a", 0.3651, 0, 0.198], ["Ba", "1a", 0.5632, 0, 0.7996], ["Ba", "1a", 0.7662, 0, 0.3998], ["Ba", "1b", 0.0436, 0.5, 0.8653], ["Ba", "1b", 0.2595, 0.5, 0.4706], ["Ba", "1b", 0.4556, 0.5, 0.0688], ["Ba", "1b", 0.6667, 0.5, 0.6722], ["Ba", "1b", 0.859, 0.5, 0.2696], ["Ba", "2c", 0.1032, 0.2601, 0.7365], ["Ba", "2c", 0.3174, 0.2497, 0.3331], ["Ba", "2c", 0.5141, 0.2401, 0.9376], ["Ba", "2c", 0.7173, 0.2499, 0.534], ["Ba", "2c", 0.9147, 0.249, 0.1324], ["Sn", "1a", 0.133, 0, 0.8779], ["Sn", "1a", 0.3332, 0, 0.4785], ["Sn", "1a", 0.5276, 0, 0.0718], ["Sn", "1a", 0.7353, 0, 0.6793], ["Sn", "1a", 0.9341, 0, 0.2776], ["Sn", "1b", 0.104, 0.5, 0.5889], ["Sn", "1b", 0.302, 0.5, 0.1873], ["Sn", "1b", 0.5241, 0.5, 0.7875], ["Sn", "1b", 0.7026, 0.5, 0.388], ["Sn", "1b", 0.9019, 0.5, 0.9865], ["Te", "1a", 0.0585, 0, 0.7956], ["Te", "1a", 0.2579, 0, 0.3961], ["Te", "1a", 0.6606, 0, 0.5968], ["Te", "1a", 0.856, 0, 0.1954], ["Te", "1b", 0.0778, 0.5, 0.3703], ["Te", "1b", 0.2761, 0.5, 0.9677], ["Te", "1b", 0.4794, 0.5, 0.5717], ["Te", "1b", 0.6768, 0.5, 0.1693], ["Te", "2c", 0.0122, 0.2002, 0.9172], ["Te", "2c", 0.1873, 0.2996, 0.2272], ["Te", "2c", 0.212, 0.1995, 0.518], ["Te", "2c", 0.3998, 0.3035, 0.8286], ["Te", "2c", 0.4058, 0.197, 0.1131], ["Te", "2c", 0.5865, 0.3003, 0.4281], ["Te", "2c", 0.6042, 0.1999, 0.7173], ["Te", "2c", 0.7922, 0.3002, 0.0279], ["Te", "2c", 0.8125, 0.1995, 0.317], ["Te", "2c", 0.9882, 0.3002, 0.6291], ["S", "1a", 0.0744, 0, 0.6917], ["S", "1a", 0.2753, 0, 0.288], ["S", "1a", 0.4577, 0, 0.9995], ["S", "1a", 0.4742, 0, 0.889], ["S", "1a", 0.6743, 0, 0.4893], ["S", "1a", 0.8662, 0, 0.086], ["S", "1b", 0.1187, 0.5, 0.1236], ["S", "1b", 0.3293, 0.5, 0.7251], ["S", "1b", 0.521, 0.5, 0.3239], ["S", "1b", 0.7131, 0.5, 0.9237], ["S", "1b", 0.8556, 0.5, 0.7709], ["S", "1b", 0.922, 0.5, 0.5249]]}}, "notes_on_the_results": {"notes": ["Through its 4 to 6 Te and 1 to 3 S, each Ba shares faces with 2 Ba, edges with 4 to 6 Ba and 2 Sn, and corners with 4 to 6 Ba and 3 to 4 Sn. Through its 2 to 3 Te and 1 to 2 S, each Sn shares edges with 4 Ba, and corners with 7 Ba.", "No moments survive from a start with parallel spins.", "The band gap is direct, at the zone-boundary point k = (0.5, 0, −0.5). The valence bands are as high at Γ, to within 0.01 eV. Here k is in the reciprocal axes of the conventional cell.", "Its band edges weren't searched for again with spin–orbit coupling, so its gap with that may be too wide."], "on_the_method": {"known_error": "On compounds with a large volume per atom in our tests, it missed measured formation enthalpies by 0.06 eV per atom and volumes by 1.7% on average. Its competing phases and elements may have used any of our builds. Put on one zero, their energies agreed within 0.13 meV per atom in nine of ten, but about one magnetic run in fifty ended in another state."}}, "run_times": {"relaxation_and_ground_state": ["The learned potential PET-MAD, first guess at the structure, which DFT may not use (70 atoms): 11 s on 4 vCPUs (Intel Xeon).", "r²SCAN+rVV10 single point, 2 runs (70 atoms, 6 k-points): 57 s and 2.2 min (spin-polarised) on 16 vCPUs (Intel Xeon).", "r²SCAN+rVV10 relaxation, 2 runs (70 atoms): 1.7 min (6 k-points, 6 steps) and 2.5 min (18 k-points, 2 steps) on 16 vCPUs (Intel Xeon).", "r²SCAN+rVV10 single point with band energies, 2 runs (70 atoms, 6 k-points): 3.7 min (bands at 25 k-points) and 4.5 min (bands at 28 k-points) on 16 vCPUs (Intel Xeon).", "r²SCAN+rVV10+SOC single point with band energies (70 atoms, 6 k-points, bands at 10 k-points): 9.7 min on 16 vCPUs (Intel Xeon).", "Together these used 6.8 vCPU-hours."]}}